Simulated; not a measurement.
{"formula": "MgGe2Se3", "space_group": "Immm", "property": "elastic stiffness", "method": {"name": "r²SCAN, from the stresses under small strains with the atoms relaxed, at 0 K", "program": "dft", "known_error": "In our tests of r²SCAN on semiconductors and insulators without moments, the bulk modulus was typically 6% from the measured one (167 crystals), and the shear modulus 4%, mostly too high (57)."}, "caution": "Some of these results are doubtful; see the notes after them.", "values": {"bulk_modulus_GPa": null, "shear_modulus_GPa": null, "young_modulus_GPa": null, "poisson_ratio": null, "elastically_stable": null, "elastic_constants_GPa": null, "density_g_per_cm3": 5.15}, "structure": {"cell": {"a": 3.962, "b": 5.588, "c": 11.849}, "sites": [["Mg", "2a", 0, 0, 0], ["Ge", "4i", 0, 0, 0.335], ["Se", "2d", 0.5, 0, 0.5], ["Se", "4j", 0.5, 0, 0.1613]], "relaxed_in": "r²SCAN", "starting_structure": "a calculated one from the Alexandria database"}, "ground_state": {"method": "r²SCAN", "program": "dft", "energy_above_hull_meV_per_atom": 106, "magnetic_order": "none"}, "notes_on_the_results": {"notes": ["Two cells with opposite strains lie on average 1.60 meV per atom lower than they would if their stress were linear in the strain, so the stresses give no reliable elastic constants. That happens where the structure is a shallow saddle at 0 K, so that a small strain of either sign tips its atoms off their places.", "A linear fit to the stresses all the same gives, in GPa, C₁₁ = 115, C₁₂ = 8.4, C₁₃ = 50.6, C₂₂ = 153, C₂₃ = 17.3, C₃₃ = 119, C₄₄ = 17.4, C₅₅ = 61.6, C₆₆ = 32.0 (atoms relaxed under strains of about 1%, x along a and y in the plane of a and b). Hill's mean of those gives a bulk modulus of 59.7 GPa and a shear modulus of 38.2 GPa. These numbers may be far off, and don't count as results.", "The remaining notes are on the crystal's structure and ground state.", "At its size, the gap in r²SCAN is typically 20 to 40% too narrow, by our tests, and can be under half the real one."]}, "run_times": {"this_property": ["r²SCAN relaxation in a fixed cell for the elastic constants, 7 runs (6 atoms, 432 k-points): from 8 s (1 step) to 19 s (7 steps) on 16 vCPUs (AMD EPYC), summing to 85 s.", "r²SCAN single point for the elastic constants (6 atoms, 432 k-points): 11 s on 4 vCPUs (AMD EPYC).", "Together these used 23 vCPU-minutes."]}}